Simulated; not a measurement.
{"formula": "YMg5Ni2", "space_group": "Immm", "property": "optical response and colour of a metal", "method": {"name": "r²SCAN", "program": "dft", "known_error": "In our tests on 21 metals, its reflectance near 633 nm missed the measured one by 4 percentage points in the median, but by 19 to 28 in copper, TiN and AuAl₂, and in an earlier test by 38 in VN."}, "notes": ["The spectrum is that of independent particles, without local fields or spin–orbit coupling. The free electrons' damping isn't calculated, but taken as 0.1 eV. The transitions between bands are smeared by 0.1 eV, and their lifetimes, which would smooth peaks and dips, are left out.", "A reflectance is a flat surface's at normal incidence, and the colour is that of its mirror reflection in daylight. They and ε are means over polarisations. The film is free-standing and has that mean ε, and the sunlight is AM1.5G. The sphere is far smaller than the wavelength, and a value for a range is a mean over photon energy. The dip is the lowest clear local minimum from 390 to 750 nm, and its place is only rough.", "The lowest plasmon is taken as the first energy at which ε₁ rises through zero with an ε₂ under 2, or under 5 if that zero is sharp. The strongest peak of energy loss can lie far higher. Over 8 eV ε₁ often grazes zero, so the plasmon can be many eV wide, and another zero could have counted. Its energy hasn't been tested against measurement."], "structure": {"cell": {"a": 4.093, "b": 8.083, "c": 9.535}, "sites": [["Y", "2a", 0, 0, 0], ["Mg", "2d", 0.5, 0, 0.5], ["Mg", "8l", 0, 0.1846, 0.3358], ["Ni", "4j", 0.5, 0, 0.2252]], "relaxed_in": "r²SCAN", "starting_structure": "a guess, made by putting other elements into a known structure and scaling its cell"}, "values": {"unscreened_plasma_energy_of_free_electrons_eV": 5.06, "least_unscreened_plasma_energy_over_polarisations_eV": 4.75, "polarisation_of_plasmon_and_onset": "along a", "lowest_plasmon_eV": 11.94, "interband_onset_eV": null, "reflectance_percent": {"450 nm": 69, "550 nm": 66, "633 nm": 64, "650 nm": 64}, "permittivity_at_633_nm": {"ε1": -8.5, "ε2": 18}, "dip_in_reflectance": {"wavelength_nm": 620, "reflectance_percent": 64}, "interband_ε2": {"0.5 eV": 91, "0.75 eV": 50, "1 eV": 32, "1.25 eV": 23, "1.5 eV": 19, "2 eV": 18, "3 eV": 7.6, "5 eV": 3.5}, "plasmonic_quality_−ε1/ε2_at_633_nm": 0.48, "colour_CIELAB": {"L*": 85, "a*": 0, "b*": -3, "C*": 3}, "sunlight_absorbed_by_an_opaque_piece_percent": 28, "daylight_through_a_10_nm_film_percent": 24, "width_of_hyperbolic_range_eV": 0.0, "absorption_of_a_small_sphere_in_water_um2_per_um3": {"400 to 700 nm": 16, "700 to 1350 nm": 4.6}, "mean_interband_ε2_from_800_to_2500_nm": 38}, "ground_state": {"method": "r²SCAN", "program": "dft", "energy_above_hull_meV_per_atom": 68, "magnetic_order": "none"}, "notes_on_the_results": {"notes": ["The free electrons' plasma energy is 5.06 eV (5.3 along a, 4.7 along b and 5.1 along c). The plasmon is given for light polarised along a, where the crystal conducts best. With the transitions between bands, the lowest plasmon lies at 11.94 eV, where that polarisation's ε₁ rises through zero and ε₂, with the free electrons' part, is 0.46.", "For light polarised along a, the ε₂ of the transitions between bands is already over 1 at 0.3 eV, the lowest energy that is looked at, so no onset is given. A clear window, in which it stays under 1 just above the plasmon, is looked for only where the plasmon lies under 5 eV.", "At 633 nm, depending on the polarisation, it reflects 66% along a, 57% along b and 67% along c, a contrast of 10 points.", "The absorption of a small sphere of it in water has no strong, clear peak between 0.5 and 5 eV, but rises to 153 μm² per μm³ by 5 eV. The sphere's plasmon needs ε₁ near −3.5 and a small ε₂."]}, "run_times": {"this_property": ["r²SCAN single point with independent-particle optics (8 atoms, 432 k-points, 216-point k-mesh for the optics, 112 bands, k·p interpolation between the k-points): 81 s on 4 vCPUs (AMD EPYC)."]}}